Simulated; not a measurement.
{"fragment": "CH2C(CH2)NCHCHN", "formula": "C5H6N2", "face": "NiAl(100)", "about": "Part of a network of reactions for the thermal atomic layer deposition of NiAl on itself. The slab was cut from the crystal at rev-vdW-DF2's lattice (a = 2.881 Å), and is 8.6 Å thick, with its lowest 57% of atoms held and Al outermost. In rev-vdW-DF2 its surface energy is 26% above that of the lowest face that was tried, (110), at chemical potentials midway between those of the film's equilibria with its two neighbouring solids. In rev-vdW-DF2's tests of this slab with Cl, CO and an adatom, a finer k-mesh than the energies' moved an energy of adsorption by up to 0.02 eV (1.4%), a wider cell (where the site was the same) by 0.007 eV (0.4%), and more held layers by 0.03 eV (1.9%), where the percentages are of those energies' mean size.", "method": "Plane-wave PAW DFT. rev-vdW-DF2 made the structures and vibrations, from starts that learned potentials proposed, and r²SCAN+rVV10, optB88-vdW and RPBE are single points on those structures. optB88-vdW is close kin to rev-vdW-DF2, so their agreement shows little, and RPBE has no dispersion, so it binds large fragments too weakly. A star marks what is adsorbed. Each fragment is alone in its cell on a clean face, where a film that grows is crowded and rough. Energies are electronic, with no zero-point energy unless they say so. The slab is Al48Ni36, with its lowest 48 atoms held, in a cell of 1.00 nm² by 25 Å, with a dipole correction. Its k-mesh is 2×2 shifted for structures and 3×3 shifted for energies, which are extrapolated from a Gaussian smearing of 0.2 eV. Each energy had a search for lower electronic states. rev-vdW-DF2's also tested for a magnet, and the other methods have spin only where it found one. Free molecules and solids were relaxed in rev-vdW-DF2 too, in cells and meshes of their own, and each method has one cutoff for them and the slab. Atoms count as bonded within 1.22 times the sum of their covalent radii plus 0.1 Å, and hollows of different stacking aren't told apart. Wavenumbers are with the slab held still, so by the reduced mass the stretch of a bond to one of its atoms is too low, by up to about half where that atom is much the lighter.", "search": "The learned potential PET-MAD relaxed 112 starts, which were made by docking it at random sites. It then tried 96 changes to the lowest. Another learned potential relaxed 144 more starts. DFT relaxed 5 of the proposed structures.", "known_errors": ["Against 9 binding energies of H, O and small molecules on Ru, Rh and Ir, derived from measurements, the mean absolute error was 0.33 eV (29% of the mean size) in rev-vdW-DF2, 0.49 (43%) in r²SCAN+rVV10, 0.33 (29%) in optB88-vdW and 0.29 (25%) in RPBE. In rev-vdW-DF2, all of them were too strong. RPBE's error is mostly that of NH₃ and two alkanes, which it binds too weakly or not at all. In rev-vdW-DF2, 7 differences between them of over 0.2 eV (0.61 on average) were 25% off, and 100% had the right sign. So rev-vdW-DF2 missed our pass mark (0.2 eV and 25%, with differences under 50% off and 85% right in sign). Trends between faces are barely tested. No measured case had a halogen, a precursor or a large ligand, or was on Mo or a compound.", "A random 75 early fragments were searched again, about three times as hard and from another seed. In rev-vdW-DF2 that found a state over 0.1 eV lower (3% of a mean formation energy) in 6 of them, by at most 0.8 eV. The larger ones among them had had about 50 to 65 starts on PET-MAD, where later ones have 112."], "first_starts_that_became_something_else_on_PET-MAD": {"cyclo[C(CH2)CH2CH(CHN)N]*": 3, "CH2C(CH2)NCHCN* + H*": 2, "cyclo[C(CH2)CH2CH(N)CHN]*": 2, "cyclo[CH(NC(CH2)2)CHN]*": 1, "others": 3}, "formation_energy_eV": {"reaction": "5 CH4(g) + 2 NH3(g) → CH2C(CH2)NCHCHN* + 10 H2(g)", "rev-vdW-DF2": 3.18, "r²SCAN+rVV10": 3.81, "optB88-vdW": 2.93, "RPBE": 5.51, "range": "2.58 eV, 67% of their mean size (0.88 eV without RPBE)", "signs": "agree"}, "in_rev-vdW-DF2": {"bonded": "C to 1 Al (×4); N to 1 Al; N to 2 Al", "bonds_to_the_slab_Å": {"C1–Al(s)": [2.06], "C5–Al(s)": [2.13], "N8–Al(s)": [2.02], "C9–Al(s)": [2.21], "C11–Al(s)": [2.5], "N13–Al(s)": [1.91, 1.95]}, "own_bonds_Å": {"C1–C4": 1.45, "C4–C5": 1.46, "C4–N8": 1.36, "N8–C9": 1.43, "C9–C11": 1.42, "C11–N13": 1.33}, "bader_charge_e": -3.22, "bader_charges_e": {"C1": -0.55, "C4": 0.43, "C5": -0.53, "N8": -1.33, "C9": -0.09, "C11": 0.48, "N13": -1.75}, "work_function_eV": {"clean": 4.22, "with_it": 3.91}, "largest_move_of_a_slab_atom_Å": 0.23, "poses_and_their_eV_above_it_on_the_structures_mesh": [["C to 1 Al (×4); N to 1 Al; N to 2 Al", 0.0], ["C to 1 Al (×3); N to 1 Al; N to 2 Al", 0.0], ["C to 1 Al (×2); N to 2 Al (×2)", 0.19], ["C to 1 Al (×3); N to 1 Al; N to 2 Al", 0.23], ["C to 1 Al (×2); N to 2 Al (×2)", 0.34]], "structure_Å": "C1 0.00 0.00 2.03; H2 -0.75 0.60 2.56; H3 -0.07 -1.07 2.28; C4 1.34 0.54 2.11; C5 1.46 2.00 2.19; H6 0.60 2.47 2.68; H7 2.39 2.42 2.58; N8 2.37 -0.29 1.83; C9 3.68 0.28 2.01; H10 3.70 1.11 2.71; C11 4.91 -0.43 2.00; H12 5.70 0.20 2.45; N13 5.31 -1.54 1.37; Al(s) -0.29 0.21 0.00; Al(s) 1.42 2.61 0.15; Al(s) 2.20 -1.25 0.05; Al(s) 3.87 1.06 -0.05; Al(s) 6.30 -0.67 -0.07; Al(s) 4.67 -2.82 0.11"}, "run_times": ["a search for a fragment's poses with the learned potential PET-MAD (97 atoms): 1,009 s on 16 vCPUs (Intel Xeon).", "relaxations with a learned potential, and not DFT (97 atoms): 22 s on one shared H100.", "rev-vdW-DF2 relaxation of a slab, 6 runs (84 to 97 atoms): 50 to 115 s each on 16 vCPUs (AMD EPYC, Intel Xeon).", "rev-vdW-DF2 single point on a slab, with a search for lower electronic states, 4 runs (84 to 97 atoms): 25 to 621 s each on 16 vCPUs (AMD EPYC, Intel Xeon).", "r²SCAN+rVV10 single point on a slab, with a search for lower electronic states, 2 runs (84 to 97 atoms): 214 to 269 s each on 16 vCPUs (Intel Xeon).", "optB88-vdW single point on a slab, with a search for lower electronic states, 2 runs (84 to 97 atoms): 37 to 123 s each on 16 vCPUs (AMD EPYC).", "RPBE single point on a slab, with a search for lower electronic states, 2 runs (84 to 97 atoms): 39 to 58 s each on 16 vCPUs (AMD EPYC, Intel Xeon).", "rev-vdW-DF2 force constants of an adsorbate by finite differences in the DFT code, 3 runs (97 atoms): 499 to 1,265 s each on 16 vCPUs (AMD EPYC, Intel Xeon)."]}